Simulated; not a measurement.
{"series": "Capture at the levels of Ga_i in zinc-blende GaP", "what_changes": "the charge", "about": "These values are gathered from the members' own records, and the series may have further members that aren't given here. A pair of members is compared in the methods that have both. The methods disagree on it if two put it in opposite orders, each by more than any stated margin, and it's otherwise too close to tell if one is within that margin. Signs are counted likewise. A percentage is null where the mean size is within the margin. Agreement between methods doesn't show that they're right.", "quantities": [{"quantity": "the level above the valence band, in eV", "methods_and_checks": ["DFT, in supercells of 120 to 224 sites, with the screened hybrid HSE06, r²SCAN with 1/ε∞ of exact exchange (DD-r²SCAN), the middle-range hybrid HISS and plain r²SCAN. Each has its own band edges and its own curves, along the line between the two charges' minima. A small v is a vacancy. HSE06's levels passed their lab check, missing 55 measured ones, mostly in Si, Ge and GaN, by 0.13 eV on average (10% of the gap), while HISS's and r²SCAN's failed it. HSE06's differences within a host missed by 0.14 eV, nearly their own mean size, its only three in oxides were about 0.4 eV too shallow, and no gate oxide or silicon nitride was checked."], "members": [{"member": "(+3/+2)", "note": "It's outside the gap in r²SCAN.", "HISS": 0.46, "r²SCAN": -0.03}, {"member": "(+2/+1)", "note": "Its own record has further notes.", "HSE06": 0.63, "DD-r²SCAN": 0.65, "HISS": 0.83, "r²SCAN": 0.34}, {"member": "(+1/0)", "note": "0 is never the stable charge. Its own record has further notes.", "HSE06": 2.09, "DD-r²SCAN": 2.06, "HISS": 2.31, "r²SCAN": 1.76}, {"member": "(0/-1)", "note": "0 is never the stable charge. Its own record has further notes.", "HSE06": 1.64, "DD-r²SCAN": 1.68, "HISS": 1.92, "r²SCAN": 1.34}]}, {"quantity": "the mean of the two charges' relaxation energies, in eV", "methods_and_checks": ["DFT, in supercells of 120 to 224 sites, with the screened hybrid HSE06, r²SCAN with 1/ε∞ of exact exchange (DD-r²SCAN), the middle-range hybrid HISS and plain r²SCAN. Each has its own band edges and its own curves, along the line between the two charges' minima. A small v is a vacancy. These missed their lab check: 20 in HSE06, mostly in GaN, were too large by 0.17 eV on average (53% of their mean), as an offset and not a factor, though changes within a host were good to 28%."], "members": [{"member": "(+3/+2)", "HSE06": 0.14, "HISS": 0.16, "r²SCAN": 0.12}, {"member": "(+2/+1)", "note": "Its own record has further notes.", "HSE06": 0.12, "DD-r²SCAN": 0.11}, {"member": "(+1/0)", "note": "0 is never the stable charge. Its own record has further notes. HSE06's, DD-r²SCAN's, HISS's and r²SCAN's rest on an extended curve."}, {"member": "(0/-1)", "note": "0 is never the stable charge. Its own record has further notes.", "HSE06": 0.26, "HISS": 0.3}]}, {"quantity": "the classical barrier to capturing an electron, in eV, where the level is in the gap and the curves give one under 2.5", "methods_and_checks": ["DFT, in supercells of 120 to 224 sites, with the screened hybrid HSE06, r²SCAN with 1/ε∞ of exact exchange (DD-r²SCAN), the middle-range hybrid HISS and plain r²SCAN. Each has its own band edges and its own curves, along the line between the two charges' minima. A small v is a vacancy. These missed their lab check: half of 16 in HSE06 were 0.12 to 2.3 eV where the measured activation energy is under 0.09, so a high one doesn't show that the real capture is slow."], "members": [{"member": "(+3/+2)", "note": "HSE06's is over 2.5."}, {"member": "(+2/+1)", "note": "Its own record has further notes. HSE06's is over 2.5."}, {"member": "(+1/0)", "note": "0 is never the stable charge. Its own record has further notes. HSE06's, DD-r²SCAN's, HISS's and r²SCAN's rest on an extended curve."}, {"member": "(0/-1)", "note": "0 is never the stable charge. Its own record has further notes. HSE06's, DD-r²SCAN's and r²SCAN's rest on an extended curve.", "HSE06": 0.07, "HISS": 0.07, "r²SCAN": 0.04}]}, {"quantity": "the classical barrier to capturing a hole, in eV, where the level is in the gap and the curves give one under 2.5", "methods_and_checks": ["DFT, in supercells of 120 to 224 sites, with the screened hybrid HSE06, r²SCAN with 1/ε∞ of exact exchange (DD-r²SCAN), the middle-range hybrid HISS and plain r²SCAN. Each has its own band edges and its own curves, along the line between the two charges' minima. A small v is a vacancy. These missed their lab check: half of 16 in HSE06 were 0.12 to 2.3 eV where the measured activation energy is under 0.09, so a high one doesn't show that the real capture is slow."], "members": [{"member": "(+3/+2)", "HSE06": 0.03, "DD-r²SCAN": 0.03}, {"member": "(+2/+1)", "note": "Its own record has further notes."}, {"member": "(+1/0)", "note": "0 is never the stable charge. Its own record has further notes. HSE06's is not found, as the level stops moving."}, {"member": "(0/-1)", "note": "0 is never the stable charge. Its own record has further notes. HSE06's is not found, as the level stops moving. In HSE06 the carrier moves to other atoms on the way to the valence band, and the curves follow it."}]}]}